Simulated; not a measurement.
{"formula": "CsLaGe2Br8", "space_group": "P-1", "property": "spin–orbit splittings at the band edges", "method": {"name": "r²SCAN with spin–orbit coupling", "program": "dft", "known_error": "In our tests on 11 semiconductors with no atom heavier than tellurium, r²SCAN's split-off energies were typically 5% under the measured ones (in Carrier and Wei, arXiv:cond-mat/0403409), while its gaps are usually too narrow, and its spin splittings have had only one test against measurement (Sakano et al., arXiv:1205.3005)."}, "notes": ["The bands, and so the gap, were made self-consistent with spin–orbit coupling, with no atom moved.", "The crystal has an inversion, which with time reversal keeps every level twofold, so no band's spins are split.", "Coordinates of k are in the reciprocal axes of the conventional cell.", "The remaining notes are on the crystal's structure and ground state.", "The gap of a halide in r²SCAN+rVV10 is typically 25 to 35% too narrow, by our tests."], "caution": "The crystal's structure or ground state is in some doubt; see the notes after the results.", "structure": {"cell": {"a": 6.52, "b": 6.993, "c": 9.971, "alpha": 100.61, "beta": 84.87, "gamma": 92.57}, "sites": [["Cs", "1a", 0, 0, 0], ["La", "1b", 0, 0, 0.5], ["Ge", "2i", 0.4718, 0.4973, 0.261], ["Br", "2i", 0.2735, 0.1337, 0.2883], ["Br", "2i", 0.2578, 0.6461, 0.4804], ["Br", "2i", 0.2355, 0.5648, 0.0997], ["Br", "2i", 0.2664, 0.1693, 0.7153]], "relaxed_in": "r²SCAN+rVV10", "starting_structure": "a calculated one from the Alexandria database"}, "values": {"r²SCAN_gap_without_the_coupling_eV": 3.16, "r²SCAN_gap_with_the_coupling_eV": 3.12, "valence_top_at": "Γ", "conduction_bottom_at": "near k = (0.31, −0.31, 0.15)", "valence_spin_splitting_meV": 0, "valence_spin_splitting_coefficient_α_eV_Å": 0, "conduction_spin_splitting_meV": 0, "conduction_spin_splitting_coefficient_α_eV_Å": 0}, "ground_state": {"method": "r²SCAN+rVV10", "program": "dft", "energy_above_hull_meV_per_atom": 104, "magnetic_order": "none"}, "notes_on_the_results": {"notes": ["Without the coupling, neither edge is a threefold level that lies clear of the other bands, so no split-off energy is given.", "The remaining notes are on the crystal's structure and ground state.", "The crystal's relaxation moved far from the starting structure."]}, "run_times": {"this_property": ["r²SCAN single point (12 atoms, 24 k-points): 18 s on 4 vCPUs (Intel Xeon).", "r²SCAN single point (12 atoms, 96 k-points): 16 s on 16 vCPUs (Intel Xeon).", "r²SCAN single point with band energies, 3 runs (12 atoms, 24 k-points): from 5 s (bands at 30 k-points) to 17 s (bands at 108 k-points) on 16 vCPUs, summing to 30 s.", "r²SCAN+SOC single point with band energies (12 atoms, 24 k-points, with a search for the band edges over many further k-points): 26 s on 16 vCPUs (Intel Xeon).", "Together these used 20 vCPU-minutes."]}}